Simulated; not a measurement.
{"formula": "ScHO", "space_group": "F-43m", "property": "refractive index and optical absorption", "method": {"name": "r²SCAN by independent particles, moved to HSE06's gap, without excitons, local fields, phonons or spin–orbit coupling", "program": "dft", "known_error": "In our tests on 54 crystals with direct gaps over 1.2 eV, it missed the refractive index measured below the gap by 3% on average, while Abbe numbers were about a quarter too high, and absorption near the edge was often only half the measured."}, "notes": ["Coordinates of k are in the reciprocal axes of the conventional cell.", "The remaining notes are on the crystal's structure and ground state.", "The gap in r²SCAN is typically 20 to 30% too narrow, by our tests."], "structure": {"cell": {"a": 4.893}, "sites": [["Sc", "4a", 0, 0, 0], ["O", "4c", 0.25, 0.25, 0.25], ["H", "4d", 0.75, 0.75, 0.75]], "relaxed_in": "r²SCAN", "starting_structure": "a calculated one from the Alexandria database"}, "values": {"refractive_index_at_long_wavelengths": 2.2, "electronic_permittivity": 4.82, "refractive_index_at_589_nm": 2.27, "abbe_number": 23, "onset_of_direct_absorption_at_1_per_μm_eV": 4.99, "onset_above_band_gap_eV": 0.67, "onset_of_direct_absorption_at_10_per_μm_eV": 4.99, "direct_absorption_at_589_nm_per_μm": 0, "efficiency_of_an_ideal_solar_cell_0.5_μm_thick_by_direct_absorption_percent": 0.0}, "ground_state": {"method": "r²SCAN", "program": "dft", "energy_above_hull_meV_per_atom": 25, "magnetic_order": "none"}, "notes_on_the_results": {"notes": ["Every transition is moved up by 1.07 eV, which makes the least direct gap 4.99 eV, as in HSE06. The band gap in HSE06 is 4.32 eV, and without phonons nothing is absorbed between the two.", "The transition across r²SCAN's least direct gap, at a point near k = (0.46, 0.32, 0.03), is allowed: its Kane energy 2|p|²/m is 1.73 eV, as a mean over polarisations.", "Up to 12 eV, the mean ε₂, smoothed by 0.1 eV, has peaks of 10 at 5.1 eV, 14 at 7.8 eV and 7.0 at 10.3 eV.", "The onsets share the error of HSE06's gap. In our tests on crystals other than halides to which it gave 4 to 6 eV, HSE06 missed 14 measured band gaps by 0.4 eV on average, nearly always too narrow, and 28 edges of absorption by as much, either way."]}, "run_times": {"this_property": ["HSE06 single point with band energies (3 atoms, 6×6×6 k-mesh, bands at 5 k-points): 4 s on 16 vCPUs (AMD EPYC).", "r²SCAN single point with independent-particle optics (3 atoms, 8×8×8 k-mesh, 23 bands, k·p interpolation between the k-points): 10 s on 4 vCPUs (Intel Xeon).", "r²SCAN single point with independent-particle optics (3 atoms, 8×8×8 k-mesh, 1 k-point for the optics, 11 empty bands): 4 s on 4 vCPUs (Intel Xeon).", "Together these used 2.0 vCPU-minutes."]}}